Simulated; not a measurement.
{"title": "Ir dissolved in Ta", "series": ["Guests in Ta, between the sites", "Guests in Ta, on the host's site", "Ir in elemental metals, between the sites", "Ir in elemental metals, on the host's site"], "method": "Plane-wave PAW DFT in our DFT code, in a neutral periodic cell of the ideal crystal, of fixed size, at 0 K, with no zero-point energy or spin–orbit coupling. The learned potential PET-OMat-S 1.0 proposed starting structures, and gives none of the values. r²SCAN relaxed them with quicker settings: a 2×2×2 k-mesh, a smearing of 0.2 eV, coarser grids, larger cores for a host's late metals, and plane waves that fade out around 390 eV. r²SCAN's energies are single points at those structures, on a 5×5×5 mesh (interpolated from a coarser one) with that cutoff at 570 eV and a search for lower electronic and magnetic states, and are extrapolated from a smearing of 0.1 eV to none. PBEsol, RPBE and optB86b-vdW gave single points on the coarse mesh, with spin only where r²SCAN has moments and with those structures stretched to each one's own lattice, and take r²SCAN's correction for the mesh. Tantalum has 13 valence electrons.", "definitions": "A solution energy is that of putting one guest atom in the crystal, and is positive where that costs energy. The guest comes from face-centred cubic Ir. A removed host atom joins the host. A relaxation volume is by how much the defect would swell a free crystal, from the cell's pressure. The strain energy is roughly what that swelling would take off the solution energy, and hasn't been taken off. A route's highest saddle includes the making of any vacancy, and so is its activation energy in equilibrium, along its easiest direction. Routes and sites that aren't listed aren't compared, and may be lower.", "known_errors": "These solution energies haven't been checked against measurements. Fast diffusers' activation energies in Ti and Zr were on average 24% off the measured ones. That misses our mark for the values. In metals, solutes' activation energies by vacancies were on average 6% off the measured ones, and their differences 74%. That misses our mark for the differences. In tests, a final mesh 1.6 times as dense moved 9 solution energies by 0.03 eV on average (0.9% of their size, and 0.06 eV at most). Cells of twice the size moved 15 solution energies by 0.05 eV on average (1.4% of their size, and 0.19 eV at most). VASP in our DFT code's place moved 9 solution energies by 0.01 eV on average (0.3% of their size, and 0.03 eV at most).", "host": {"name": "Ta", "structure": "body-centred cubic", "space_group": "Im-3m (229)", "r²SCAN lattice constants, Å": [3.305, 3.305, 3.305], "r²SCAN bulk modulus, GPa": 201, "supercell": "108 sites, at least 14.02 Å from their images"}, "sites": {"on the Ta site": {"solution energy, eV": {"r²SCAN": -2.04, "PBEsol": -1.77, "RPBE": -1.8, "optB86b-vdW": -1.78}, "agreement": "r²SCAN, PBEsol, RPBE and optB86b-vdW put it from -2.04 to -1.77 eV, a spread of 13% of r²SCAN's value.", "in r²SCAN": {"guest's nearest atoms' distances, Å": {"Ta": [2.82, 2.82, 2.82, 2.82, 2.82, 2.82, 2.82, 2.82, 3.32, 3.32, 3.32, 3.32, 3.33, 3.33]}, "guest's Bader charge, e": -1.98, "guest's Bader volume, Å³": 23.2, "guest's moment, μB": 0.0, "relaxation volume, Å³": -5.8, "those distances in the perfect crystal, Å": {"Ta": [2.86, 2.86, 2.86, 2.86, 2.86, 2.86, 2.86, 2.86, 3.31, 3.31, 3.31, 3.31, 3.31, 3.31]}, "guest's distance from the site, Å": 0.0, "largest move of a host atom, Å": 0.04, "strain energy of the fixed cell, eV": 0.01, "atoms around the guest (x y z from it, Å)": "Ta -1.63 -1.63 1.63; Ta 1.63 -1.63 -1.63; Ta 1.63 1.63 -1.63; Ta -1.63 -1.63 -1.63; Ta -1.63 1.63 -1.63; Ta 1.63 1.63 1.63; Ta -1.63 1.63 1.63; Ta 1.63 -1.63 1.63; Ta 0.00 -3.32 0.00; Ta 0.00 0.00 3.32; Ta -3.32 0.00 0.00; Ta 0.00 3.32 0.00; Ta 0.00 0.00 -3.33; Ta 3.33 0.00 0.00"}}, "added, as an interstitial": {"solution energy, eV": {"r²SCAN": 2.43, "PBEsol": 3.04, "RPBE": 2.52, "optB86b-vdW": 2.88}, "agreement": "r²SCAN, PBEsol, RPBE and optB86b-vdW put it from 2.43 to 3.04 eV, a spread of 25% of r²SCAN's value.", "in r²SCAN": {"form": "The guest lies off the sites, 1.32 Å from the nearest. Empty or shared sites: Ta (1.3 Å from the guest), Ta (1.7 Å from the guest). An atom of Ta lies off the sites, 2.38 Å from the guest. An atom of Ta lies off the sites, 2.35 Å from the guest.", "guest's nearest atoms' distances, Å": {"Ta": [2.35, 2.38, 2.57, 2.7, 2.7, 2.9, 2.92]}, "guest's Bader charge, e": -1.99, "guest's Bader volume, Å³": 21.8, "guest's moment, μB": 0.0, "relaxation volume, Å³": 24.2, "atoms around the guest (x y z from it, Å)": "Ta 1.55 0.79 -1.58; Ta -1.13 -1.78 1.12; Ta -0.83 2.29 0.81; Ta 0.84 0.41 2.53; Ta -2.53 0.41 -0.87; Ta 2.52 -1.22 0.74; Ta -0.75 -1.22 -2.55; Ta 0.86 -2.90 -0.89; Ta 2.50 2.04 0.78; Ta -0.79 2.05 -2.54; Ta -2.42 0.42 2.40", "strain energy of the fixed cell, eV": 0.19}}}, "compared": {"lowest of these sites": {"r²SCAN": "Ta site", "PBEsol": "Ta site", "RPBE": "Ta site", "optB86b-vdW": "Ta site"}, "each route's highest saddle over the guest on its lowest site, eV": {"as an interstitial": {"r²SCAN": 4.65, "PBEsol": 4.91, "RPBE": 4.46, "optB86b-vdW": 4.76}, "by vacancies": {"r²SCAN": 5.02, "PBEsol": 5.02, "RPBE": 4.57, "optB86b-vdW": 4.86}}, "lowest of these routes": {"r²SCAN": "as an interstitial", "PBEsol": "as an interstitial", "RPBE": "as an interstitial", "optB86b-vdW": "as an interstitial"}}, "run_times": ["r²SCAN relaxation of the perfect supercell, in our DFT code (108 atoms): 93 s on 16 vCPUs (AMD EPYC).", "r²SCAN single points at the full cutoff, on the fine mesh with a search for lower electronic states, and on the coarse mesh, in our DFT code, 4 runs (108 to 109 atoms): 48 to 54 s each on one H100.", "single points in PBEsol, RPBE, optB86b-vdW, in our DFT code, 3 runs (108 to 109 atoms): 14 to 18 s each on one H100.", "relaxations of a reference crystal or molecule in each functional, in our DFT code, 4 runs (1 atoms): 8 to 24 s each on 8 vCPUs (AMD EPYC).", "a search for single sites' forms with the learned potential PET-OMat-S 1.0, which only proposes structures (108 atoms): 33 s on 4 vCPUs (Intel Xeon).", "r²SCAN relaxations of one site, in our DFT code (108 atoms): 398 s on 8 vCPUs (AMD EPYC 9755).", "a search for forms and paths with the learned potential PET-OMat-S 1.0, which only proposes structures (109 atoms): 530 s on 8 vCPUs (AMD EPYC).", "a stretch of the search for the lowest path, which is many r²SCAN relaxations and elastic bands, in our DFT code (109 atoms): 277 s on one H100."]}